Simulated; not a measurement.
{"formula": "Ta3Se2S4", "space_group": "P3m1", "property": "magnetic ground state among collinear orders", "method": {"name": "r²SCAN+rVV10", "program": "dft", "known_error": "On metals with no moment on V to Ni or in an f shell in our tests, it told rightly whether a magnet has a net moment or is an antiferromagnet in 4 of 7, gave moments to 7 of 18 that have no magnetic order, and made weak magnets' moments several times too large. Its competing phases and elements may have used any of our builds. Put on one zero, their energies agreed within 0.13 meV per atom in nine of ten, but about one magnetic run in fifty ended in another state."}, "notes": ["The moments are spins alone, and a site's is that within a sphere whose radius is about 0.4 of its atom's shortest bond.", "A label such as Ta1 counts that element's sites, in the structure's order.", "The values with spin–orbit coupling rest on a further run, with no atom moved and the spins started along c. All the others leave it out.", "The magnetic orders were compared without spin–orbit coupling, which is strong on Ta, and can change which is lowest."], "caution": "Some of these results are doubtful; see the notes after them.", "structure": {"cell": {"a": 3.367, "c": 19.344}, "sites": [["Ta", "1a", 0, 0, 0], ["Ta", "1a", 0, 0, 0.3548], ["Ta", "1b", "1/3", "2/3", 0.6716], ["Se", "1b", "1/3", "2/3", 0.0876], ["Se", "1b", "1/3", "2/3", 0.9124], ["S", "1a", 0, 0, 0.592], ["S", "1a", 0, 0, 0.7516], ["S", "1b", "1/3", "2/3", 0.275], ["S", "1b", "1/3", "2/3", 0.4345]], "relaxed_in": "r²SCAN+rVV10", "starting_structure": "a calculated one from the Alexandria database"}, "values": {"magnetic_order": "ferromagnetic", "kind_of_order_is_decided_in_this_method": false, "net_moment_μB_per_formula_unit": 2.14, "magnetisation_T": 0.13, "site_moments_μB": {"Ta1": 0.37, "Ta2": 0.32, "Ta3": 0.31}, "spin_polarisation_at_fermi_level_percent": -41, "with_spin_orbit": {"sizes_of_spin_moments_μB": {"Ta": 0.31}, "net_spin_moment_μB_per_formula_unit": 2.0}, "without_it_on_the_same_k_points": {"sizes_of_spin_moments_μB": {"Ta": 0.35}, "net_spin_moment_μB_per_formula_unit": 2.23}, "list_of_orders": [{"order": "parallel spins", "energy_meV_per_magnetic_atom": 0}, {"order": "spins opposed in none of the Ta2–Ta3 pairs at 6.42 Å, all of the Ta1–Ta3 pairs at 6.65 Å and none of the Ta1–Ta2 pairs at 6.86 Å", "energy_meV_per_magnetic_atom": 0.4}, {"order": "spins opposed in none of the Ta2–Ta3 pairs at 6.42 Å, none of the Ta1–Ta3 pairs at 6.65 Å and all of the Ta1–Ta2 pairs at 6.86 Å", "energy_meV_per_magnetic_atom": 0.6}]}, "ground_state": {"method": "r²SCAN+rVV10", "program": "dft", "energy_above_hull_meV_per_atom": 23}, "notes_on_the_results": {"notes": ["By their coarse meshes of k-points, the list's energies can be several meV off.", "The polarisation is averaged over about 0.1 eV, and is negative since it favours the minority spin.", "The magnetic order is undecided, since the lowest states are too close to rank with confidence. One of them has opposed spins and no net moment, and the values are for another. DFT often gives a metal weak moments that the real one lacks, so this one's may not be real.", "This is the lowest state found from 23 collinear starts. The list's distances and energies, per Ta, are from rougher runs with fewer k-points, on the structure relaxed from parallel spins. With the two compared states relaxed and with the full k-points, the best other state (spins opposed in none of the Ta2–Ta3 pairs at 6.42 Å, none of Ta1–Ta3 at 6.65 Å and all of Ta1–Ta2 at 6.86 Å) lies 0.4 meV per Ta higher. The list leaves out further states, from +1.6 up.", "It isn't a half-metal: the minority spin has a gap of 0.28 eV, but the Fermi level lies 0.29 eV above it."]}}